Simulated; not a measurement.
{"series": "Responses to fields and strains: HfO2 with n Ca on cation sites and n anion vacancies, in a cell of 32 formula units, as a (001) film at +2% strain", "what_changes": "the number n", "about": "These values are gathered from the members' own records, and the series may have further members that aren't given here. A pair of members is compared in the methods that have both. The methods disagree on it if two put it in opposite orders, each by more than any stated margin, and it's otherwise too close to tell if one is within that margin. Signs are counted likewise. A percentage is null where the mean size is within the margin. Agreement between methods doesn't show that they're right.", "quantities": [{"quantity": "the polar phase's static permittivity normal to the film", "methods_and_checks": ["DFT, for one domain at 0 K, from structures that the learned potential PET-MAD proposed. Each functional has its own relaxations. Against measurements, the static permittivity of stress-free cells in r²SCAN+rVV10 had errors of −31 to +145% (8 values) in HfO2 and its alloys and −11 to +27% (6 values) in ZrO2 and its alloys."], "members": [{"member": "n = 0 (Hf32O64)", "r²SCAN+rVV10": 23.1, "r²SCAN": 24.3, "PBEsol": 24.2, "LDA": 22.4}, {"member": "n = 1 (Hf31CaO63)", "r²SCAN+rVV10": 23.9, "r²SCAN": 25.4, "PBEsol": 25.1, "LDA": 23.0}, {"member": "n = 2 (Hf30Ca2O62)", "r²SCAN+rVV10": 24.0, "r²SCAN": 25.4, "PBEsol": 25.2, "LDA": 23.1}], "agreement": {"margin": 0.2, "all methods": {"on_each_member's_sign": {"agree": 3, "disagree": 0}, "on_each_pair's_order": {"agree": 2, "disagree": 0, "too_close_to_tell": 1}}, "r²SCAN against r²SCAN+rVV10": {"on_each_member's_sign": {"agree": 3, "disagree": 0}, "on_each_pair's_order": {"agree": 2, "disagree": 0, "too_close_to_tell": 1}, "mean_difference": 1.37, "mean_absolute_difference_as_percent_of_the_mean_size": 5.8, "mean_absolute_difference_in_changes_between_members_as_percent_of_their_mean_size": 33.3}, "PBEsol against r²SCAN+rVV10": {"on_each_member's_sign": {"agree": 3, "disagree": 0}, "on_each_pair's_order": {"agree": 2, "disagree": 0, "too_close_to_tell": 1}, "mean_difference": 1.17, "mean_absolute_difference_as_percent_of_the_mean_size": 4.9, "mean_absolute_difference_in_changes_between_members_as_percent_of_their_mean_size": 11.1}, "LDA against r²SCAN+rVV10": {"on_each_member's_sign": {"agree": 3, "disagree": 0}, "on_each_pair's_order": {"agree": 2, "disagree": 0, "too_close_to_tell": 1}, "mean_difference": -0.833, "mean_absolute_difference_as_percent_of_the_mean_size": 3.5, "mean_absolute_difference_in_changes_between_members_as_percent_of_their_mean_size": 22.2}}}, {"quantity": "the polar phase's e33, in C/m²", "methods_and_checks": ["DFT, for one domain at 0 K, from structures that the learned potential PET-MAD proposed. Each functional has its own relaxations. Signs are for an axis along the polarisation, as counted from the fluorite structure. This quantity wasn't checked against measurements in HfO2 or ZrO2."], "members": [{"member": "n = 0 (Hf32O64)", "r²SCAN+rVV10": -2.03, "r²SCAN": -2.03, "PBEsol": -1.98, "LDA": -2.03}, {"member": "n = 1 (Hf31CaO63)", "r²SCAN+rVV10": -1.95, "r²SCAN": -2.02, "PBEsol": -1.9, "LDA": -1.91}, {"member": "n = 2 (Hf30Ca2O62)", "r²SCAN": -1.86, "PBEsol": -1.75, "LDA": -1.76}]}, {"quantity": "the polar phase's d33 with its plane clamped, in pm/V", "methods_and_checks": ["DFT, for one domain at 0 K, from structures that the learned potential PET-MAD proposed. Each functional has its own relaxations. Signs are for an axis along the polarisation, as counted from the fluorite structure. This quantity wasn't checked against measurements in HfO2 or ZrO2."], "members": [{"member": "n = 0 (Hf32O64)", "r²SCAN+rVV10": -5.47, "r²SCAN": -5.44, "PBEsol": -5.57, "LDA": -5.54}, {"member": "n = 1 (Hf31CaO63)", "r²SCAN+rVV10": -5.47, "r²SCAN": -5.8, "PBEsol": -5.57, "LDA": -5.35}, {"member": "n = 2 (Hf30Ca2O62)", "r²SCAN": -5.41, "PBEsol": -5.24, "LDA": -5.05}]}, {"quantity": "the monoclinic phase's static permittivity normal to the film, with its long axis (when stress-free) in the film's plane and its twofold axis in the film's plane", "methods_and_checks": ["DFT, for one domain at 0 K, from structures that the learned potential PET-MAD proposed. Each functional has its own relaxations. Against measurements, the static permittivity of stress-free cells in r²SCAN+rVV10 had errors of −31 to +145% (8 values) in HfO2 and its alloys and −11 to +27% (6 values) in ZrO2 and its alloys."], "members": [{"member": "n = 0 (Hf32O64)", "r²SCAN+rVV10": 19.7, "r²SCAN": 20.2, "PBEsol": 20.9, "LDA": 20.0}, {"member": "n = 1 (Hf31CaO63)", "r²SCAN+rVV10": 19.2, "r²SCAN": 19.6, "PBEsol": 20.3, "LDA": 19.4}, {"member": "n = 2 (Hf30Ca2O62)", "r²SCAN+rVV10": 18.8, "r²SCAN": 19.3, "PBEsol": 19.9, "LDA": 18.9}], "agreement": {"margin": 0.2, "all methods": {"on_each_member's_sign": {"agree": 3, "disagree": 0}, "on_each_pair's_order": {"agree": 3, "disagree": 0}}, "r²SCAN against r²SCAN+rVV10": {"on_each_member's_sign": {"agree": 3, "disagree": 0}, "on_each_pair's_order": {"agree": 3, "disagree": 0}, "mean_difference": 0.467, "mean_absolute_difference_as_percent_of_the_mean_size": 2.4, "mean_absolute_difference_in_changes_between_members_as_percent_of_their_mean_size": 11.1}, "PBEsol against r²SCAN+rVV10": {"on_each_member's_sign": {"agree": 3, "disagree": 0}, "on_each_pair's_order": {"agree": 3, "disagree": 0}, "mean_difference": 1.13, "mean_absolute_difference_as_percent_of_the_mean_size": 5.9, "mean_absolute_difference_in_changes_between_members_as_percent_of_their_mean_size": 11.1}, "LDA against r²SCAN+rVV10": {"on_each_member's_sign": {"agree": 3, "disagree": 0}, "on_each_pair's_order": {"agree": 3, "disagree": 0}, "mean_difference": 0.2, "mean_absolute_difference_as_percent_of_the_mean_size": 1.0, "mean_absolute_difference_in_changes_between_members_as_percent_of_their_mean_size": 22.2}}}]}